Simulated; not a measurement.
{"material": "amorphous Ge₂₆S₅₈Te₁₆", "family": "selector and phase-change alloys", "design": {"base": "S", "second": "Ge", "second_percent": 26, "third": "Te", "third_percent": 16, "fourth": null, "fourth_percent": 0}, "nominal_atomic_percent": {"Ge": 26.0, "S": 58.0, "Te": 16.0}, "method": "One cell of this glass, which learned potentials quenched from the melt and DFT then relaxed. One cell's values scatter about the glass's. The melts were cooled under a load, which was chosen to bring six trial glasses near their measured densities. So fast a quench leaves more disorder than a real glass has, and the composition may really crystallise or unmix. VASP then calculated the cells in r²SCAN+rVV10 at one k-point, without spin. A learned potential proposes how the ions follow a strain or a field, and directions in which it slides are pinned. That can leave one cell's modulus a fifth too high. The moduli are Voigt's averages, an upper bound. Neighbours are counted within 0.4 Å of the sum of their covalent radii but not across four-membered rings, and their means are over the atoms. The mean bond length averages each kind of bond's median. The formation energy is from the elements' crystals and molecules, with no correction. The electrons' responses are plain r²SCAN's. The spectrum is of independent electrons on a finer mesh, with the empty bands raised by HSE06's shift. Tauc's line is fitted where α is 100,000 to 400,000 per cm. The index is at 1550 nm, from that spectrum alone. The index leaves out the defects' absorption, below the Tauc gap or under 0.25 eV in r²SCAN. A nearly gapless cell's index can be a fifth from the others'.", "check_against_measurements": {"summary": "Against measurements on chalcogenide films and glasses, this method's mean error, and its root-mean-square error in a change, were: density 3% low and 4% (32 cases, and 1 with no value); Young's modulus 14% low and 20% (32 cases); index 7% high and 11% (18 cases); dielectric constant κ 4% high and 24% (8 cases, and 2 with no value); Tauc gap 22% low and 29% (27 cases). Over amorphous materials of all sorts, they were 1% high and 2% for 50 bond lengths, and 1% high and 13% for 53 coordination numbers. Between like materials the Tauc gap did no better than predicting no change. There were too few cases to judge dielectric constant κ. No formation energy or thermal conductivity was compared.", "properties": {"density": {"bar": "met", "least_change_taken_as_resolved": "10%"}, "Young's modulus": {"bar": "missed, with an error in a change of 20%, against a bar of 13% and 44% for predicting no change", "least_change_taken_as_resolved": "22%"}, "refractive index": {"bar": "missed, with an error in a change of 11%, against a bar of 3.5% and 22% for predicting no change", "least_change_taken_as_resolved": "13%"}, "mean bond length": {"bar": "missed, with an error in a change of 2.7% among films, against a bar of 2% and 22% for predicting no change", "least_change_taken_as_resolved": "4%"}, "mean coordination number": {"bar": "missed, with an error in a change of 13% (15% among films), against a bar of 10% and 69% for predicting no change", "least_change_taken_as_resolved": "17%"}}, "failed": {"Tauc gap, between like materials": "an error in a change of 29%, against a bar of 9% and 24% for predicting no change"}}, "atoms_in_the_cell": {"Ge": 26, "S": 58, "Te": 16}, "density_g_per_cm3": 3.187, "youngs_modulus_gpa": 14.34, "mean_coordination": 2.52, "mean_bond_length_angstrom": 2.296, "formation_energy_ev_per_atom": -0.194, "bulk_modulus_gpa": 11.129, "shear_modulus_gpa": 5.578, "failures": [], "structure_from_the_learned_potential": {"cubic_cell_side_angstrom": 14.392, "positions_angstrom": {"Ge": [[1.046, 13.102, 8.371], [6.009, 8.528, 0.309], [8.491, 5.795, 10.526], [14.059, 9.698, 1.992], [14.227, 8.723, 13.091], [1.762, 3.334, 13.907], [7.497, 0.004, 12.771], [9.838, 13.562, 5.714], [11.359, 10.651, 6.91], [6.681, 11.129, 12.477], [1.335, 4.06, 8.726], [7.206, 1.651, 6.351], [12.752, 2.815, 0.824], [1.584, 7.46, 3.568], [2.603, 9.329, 0.512], [7.975, 7.009, 2.952], [0.259, 5.582, 11.559], [1.481, 5.147, 5.351], [4.467, 1.243, 13.371], [8.626, 3.164, 9.258], [12.109, 12.038, 3.746], [6.751, 4.835, 5.211], [4.105, 3.204, 6.547], [11.899, 1.014, 3.555], [3.724, 11.305, 7.382], [5.454, 11.304, 9.762]], "S": [[0.057, 4.672, 6.985], [9.313, 13.92, 11.571], [4.563, 11.0, 11.771], [0.326, 5.602, 3.516], [7.633, 9.314, 13.349], [1.825, 5.834, 9.978], [5.948, 1.689, 0.652], [10.008, 12.331, 7.576], [10.013, 6.398, 12.082], [11.259, 1.149, 0.464], [2.761, 3.411, 1.471], [2.033, 8.821, 12.799], [7.565, 11.518, 10.438], [13.184, 4.084, 10.764], [7.815, 6.778, 5.174], [0.123, 2.701, 10.01], [1.166, 5.439, 13.586], [13.04, 11.482, 5.692], [14.38, 1.951, 13.955], [13.349, 7.368, 11.574], [7.686, 14.026, 5.563], [13.289, 10.689, 12.571], [4.069, 11.56, 5.208], [7.761, 1.802, 14.059], [10.56, 2.026, 9.288], [9.168, 5.18, 8.473], [10.037, 9.111, 5.98], [3.092, 2.714, 8.47], [6.429, 8.535, 2.494], [2.706, 3.395, 4.835], [7.012, 1.808, 8.546], [9.93, 12.318, 3.883], [7.112, 12.639, 14.061], [1.262, 11.002, 1.137], [5.407, 4.939, 6.989], [5.627, 0.481, 11.624], [9.858, 8.043, 2.438], [12.054, 10.581, 2.079], [13.101, 2.825, 3.06], [4.612, 13.017, 8.582], [2.861, 7.476, 1.755], [0.351, 9.208, 4.041], [4.586, 10.286, 0.475], [5.04, 9.714, 8.235], [5.097, 1.424, 5.696], [2.701, 7.018, 5.454], [5.597, 4.511, 3.365], [12.116, 4.88, 0.202], [11.262, 0.922, 5.7], [7.628, 3.84, 11.155], [8.388, 3.289, 5.458], [10.131, 1.191, 2.182], [3.271, 2.837, 12.336], [13.651, 7.931, 0.711], [3.005, 14.258, 14.368], [7.129, 7.532, 10.184], [1.587, 10.956, 7.917], [13.303, 13.765, 3.013]], "Te": [[12.96, 13.377, 9.096], [9.806, 4.654, 13.816], [1.625, 0.201, 6.292], [7.556, 4.695, 1.861], [10.971, 10.16, 12.789], [10.701, 1.492, 11.625], [2.195, 13.771, 10.601], [10.289, 9.185, 10.188], [1.965, 12.589, 4.502], [11.534, 6.578, 3.285], [2.827, 1.031, 2.122], [4.97, 6.881, 11.071], [5.501, 6.182, 13.641], [13.986, 14.016, 11.544], [12.634, 9.425, 8.836], [11.596, 7.273, 6.018]]}}, "structure_relaxed_by_dft": {"cubic_cell_side_angstrom": 14.449, "positions_angstrom": {"Ge": [[0.861, 13.166, 8.502], [5.932, 8.557, 0.33], [8.667, 5.967, 10.606], [14.045, 9.757, 1.949], [14.317, 8.82, 13.078], [1.742, 3.342, 14.067], [7.373, 14.337, 12.575], [9.893, 13.578, 5.798], [11.459, 10.626, 6.838], [6.664, 11.042, 12.511], [1.504, 4.146, 8.893], [7.295, 1.661, 6.496], [12.792, 2.88, 0.931], [1.554, 7.551, 3.591], [2.586, 9.391, 0.519], [8.071, 6.853, 2.758], [0.33, 5.61, 11.709], [1.604, 5.268, 5.457], [4.429, 1.201, 13.439], [8.68, 3.325, 9.366], [12.124, 12.124, 3.728], [6.926, 4.75, 5.127], [4.233, 3.286, 6.62], [11.905, 1.031, 3.617], [3.556, 11.321, 7.439], [5.293, 11.216, 9.837]], "S": [[0.254, 4.908, 7.181], [9.034, 13.87, 11.158], [4.516, 10.944, 11.913], [0.338, 5.651, 3.662], [7.645, 9.314, 13.535], [2.018, 5.857, 10.256], [6.052, 1.532, 0.551], [10.026, 12.214, 7.564], [10.273, 6.438, 12.112], [11.247, 1.266, 0.535], [2.897, 3.392, 1.505], [2.09, 8.821, 12.862], [7.452, 11.356, 10.416], [13.369, 4.096, 10.836], [8.042, 6.654, 5.0], [0.268, 2.721, 10.108], [1.115, 5.45, 13.795], [13.102, 11.62, 5.66], [0.002, 1.919, 14.205], [13.463, 7.393, 11.605], [7.723, 14.024, 5.873], [13.538, 10.816, 12.408], [4.0, 11.672, 5.286], [7.774, 1.68, 13.867], [10.632, 2.228, 9.464], [9.199, 5.315, 8.501], [10.202, 9.146, 5.746], [3.322, 2.884, 8.613], [6.384, 8.3, 2.49], [2.787, 3.474, 4.942], [7.06, 1.957, 8.692], [9.942, 12.457, 3.881], [7.182, 12.632, 13.977], [1.216, 11.056, 1.111], [5.577, 5.022, 6.902], [5.41, 0.381, 11.607], [9.94, 7.936, 2.228], [12.05, 10.682, 2.043], [13.123, 2.869, 3.17], [4.461, 12.968, 8.71], [2.73, 7.487, 1.711], [0.274, 9.283, 4.018], [4.573, 10.355, 0.603], [4.784, 9.654, 8.311], [5.182, 1.451, 5.823], [2.796, 7.167, 5.416], [5.811, 4.307, 3.273], [12.177, 4.935, 0.248], [11.336, 0.872, 5.789], [7.766, 4.035, 11.312], [8.546, 3.213, 5.537], [10.133, 1.269, 2.25], [3.216, 2.825, 12.464], [13.596, 8.042, 0.614], [2.953, 14.335, 0.054], [7.311, 7.729, 10.424], [1.389, 11.038, 7.885], [13.308, 13.867, 2.985]], "Te": [[12.822, 13.416, 9.176], [10.018, 4.48, 13.609], [1.659, 0.246, 6.505], [7.717, 4.514, 1.71], [11.193, 10.595, 12.637], [10.498, 1.274, 11.641], [1.942, 13.681, 10.785], [10.427, 9.262, 10.224], [1.953, 12.78, 4.591], [11.658, 6.562, 3.156], [2.819, 1.043, 2.199], [5.122, 6.931, 11.009], [5.258, 6.303, 13.663], [13.764, 14.357, 11.6], [12.691, 9.339, 8.75], [11.712, 7.287, 5.902]]}}, "run_times": ["melt and quench on a learned NEP in LAMMPS, and an anneal on PET-MAD-S 1.6, 6 runs (100 atoms): 1,332 to 1,372 s each on 4 vCPUs (AMD EPYC).", "r²SCAN+rVV10 relaxation in VASP, 6 runs (100 atoms): 454 to 1,043 s each on 16 vCPUs (AMD EPYC, Intel Xeon).", "r²SCAN response to a field in VASP, 4 runs (100 atoms): 1,489 to 3,418 s each on 16 vCPUs (AMD EPYC, Intel Xeon).", "r²SCAN+rVV10 force constants in VASP, 4 runs (100 atoms): 488 to 797 s each on 16 vCPUs (AMD EPYC, Intel Xeon).", "r²SCAN+rVV10 elastic constants in VASP, 6 runs (100 atoms): 660 to 2,412 s each on 16 vCPUs (AMD EPYC, Intel Xeon).", "HSE06 levels in VASP, 4 runs (100 atoms): 179 to 218 s each on 16 vCPUs (AMD EPYC, Intel Xeon).", "r²SCAN optical spectrum in VASP, 4 runs (100 atoms): 367 to 745 s each on 16 vCPUs (AMD EPYC, Intel Xeon)."]}